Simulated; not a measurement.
{"formula": "BaCaTc2O8", "space_group": "P-3m1", "property": "band gap", "method": {"name": "HSE06, without phonons or spin–orbit coupling", "program": "dft", "known_error": "In our one test on a magnet of a 4d or 5d metal HSE06's gap was about 2 eV wider than the measured one, and in 44 magnetic insulators of 3d metals it missed by 0.7 eV on average."}, "notes": ["HSE06's band edges were sought on its k-mesh, at points where the ground state's bands lie at or near their edges, and where its own levels pointed to a narrower gap. So a place that symmetry doesn't fix is usually taken from those bands, and is only rough.", "An atomic sphere holds only a third to three quarters of a 4d or 5d ion's spin.", "Coordinates of k are in the reciprocal axes of the conventional cell.", "The remaining notes are on the crystal's structure and ground state.", "r²SCAN can choose the wrong magnetic order, or give one to a crystal that really has none."], "caution": "Some of these results are doubtful; see the notes after them.", "structure": {"cell": {"a": 5.849, "c": 7.574}, "sites": [["Ba", "1a", 0, 0, 0], ["Ca", "1b", 0, 0, 0.5], ["Tc", "2d", "1/3", "2/3", 0.2211], ["O", "2d", "1/3", "2/3", 0.9903], ["O", "6i", 0.1673, 0.8327, 0.2913]], "relaxed_in": "r²SCAN", "starting_structure": "a calculated one from the Alexandria database"}, "values": {"band_gap_eV": 1.69, "gap_type": "indirect", "valence_top_at": "near k = (0.26, 0.25, 0.5)", "conduction_bottom_at": "Γ", "least_direct_gap_eV": 1.77, "least_direct_gap_at": "near k = (0.21, 0.19, 0.5)", "sizes_of_the_largest_moments_within_atomic_spheres_μB": {"Tc": 0.42}}, "ground_state": {"method": "r²SCAN", "program": "dft", "energy_above_hull_meV_per_atom": 81, "band_gap_eV": 0.28, "magnetic_order": "antiferromagnetic", "kind_of_order_is_decided_in_this_method": false}, "notes_on_the_results": {"notes": ["HSE06 can hold up moments and open a false gap in a compound of a 4d or 5d metal that is really a metal, as many ruthenates and molybdates are.", "The remaining notes are on the crystal's structure and ground state.", "A distortion to a lower symmetry strains the crystal by up to 2.3% and shifts atoms by up to 0.08 Å, which is averaged out in the structure that is given."]}, "run_times": {"this_property": ["HSE06 single point with band energies, 2 runs (12 atoms, 36 k-points, spin-polarised): 47 s (bands at 6 k-points) and 72 s (bands at 16 k-points) on 16 vCPUs (Intel Xeon)."]}}